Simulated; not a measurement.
{"film": "TiN", "face": "TiN(100)", "precursor": "Ti(CH3)Cl3", "co_reactants": ["(CH3)3CNH2"], "about": "A calculated cycle of thermal atomic layer deposition (ALD), in growth on one face of the film itself, so it says nothing of nucleation on another material. Its values are calculated, and use a measurement only where they say so. The precursor and the process may never have been tried, and volatility wasn't calculated. * marks an adsorbed species, (g) a gas and (s) a solid. Formulas show which atoms are joined, and no multiple bonds.", "caveat": "In rev-vdW-DF2's tests of this slab with Cl, CO and an adatom, a finer k-mesh than the energies' moved an energy of adsorption by up to 0.03 eV (1.4%), a wider cell (where the site was the same) by 0.010 eV (0.5%), and more held layers by 0.12 eV (6.2%), where the percentages are of those energies' mean size. Its low work function can bring the program's warning of density in the vacuum, but 7.5 Å more vacuum moved the energies of NH₃, NH₂ and Br by under 0.001 eV (0.1% of their binding). Vibrations are taken on a rigid slab, so by the reduced mass the stretch of a bond to one of its N, other than H's, can be a quarter or more too low.", "series": ["Thermal ALD on TiN(100) with (CH3)3CNH2, in which the metal's precursor changes", "Thermal ALD on TiN(100) from Ti(CH3)Cl3, in which the co-reactant changes", "Thermal ALD from Ti(CH3)Cl3 and (CH3)3CNH2, in which the film or its face changes"], "conditions": "Ti(CH3)Cl3 at 10 Pa for 2 s, then (CH3)3CNH2 at 100 Pa for 10 s, each followed by 5 s in vacuum.", "method": {"slab": "The slab was cut from the crystal at rev-vdW-DF2's lattice (a = 4.230 Å), and is 6.4 Å thick, with its lowest 50% of atoms held and N and Ti outermost. In rev-vdW-DF2 it had the lowest surface energy of 6 endings with the film's own formula, of 6 low-index faces that aren't polar, each in its smallest cell.", "dft": "Plane-wave PAW DFT in our DFT code. Each adsorbed fragment and each step was calculated alone on a slab about 11 to 14 Å wide. Learned potentials proposed poses and paths, and rev-vdW-DF2 gave the structures and the adsorbates' harmonic vibrations. r²SCAN+rVV10, optB88-vdW and RPBE are single points on those. optB88-vdW is close kin to rev-vdW-DF2, so their agreement shows little. RPBE has no dispersion, and can leave a molecule unbound on those structures, which acts as a false barrier to its landing, so its kinetics means little for bulky precursors.", "network": "The steps were listed by rule: the loss of each ligand, the scissions of small fragments, chosen transfers of H and of ligands, and the ways to volatile products. A step outside that list may be faster. A metal complex or silane that any of our cycles doses is taken only in the pose in which it lands, even where a step makes it on the face. Some have a form that is lower by 0.2 to about 2 eV, so such a step can be far too slow. A larger ligand breaks down only by the one or two routes that a rough search with the learned potential PET-MAD found easiest, and takes H in one order. That choice matters: for one Ru precursor, adding other cycles' carbon fragments cut the growth 7 to 600 times, and the precursor's own deposition thousands of times. On a nitride the metal can also take one NH3, or a fragment of it, which may have fewer H as ligands leave. It keeps that while its other ligands leave in one assumed order. The metal and its N then join a nitride as at a kink, bare or with one adsorbed O, or in the further run with one halogen, and nitrides can grow in every run. No N bridges two adsorbed metal atoms, and the slab's own N can be bonded to, but leaves only by way of the solid. An amine or a hydrazine gives the metal N only by breaking on the face. For crowding, species with only N, H and the metal count as a co-reactant's, whichever reactant brought their N.", "rates": "Harmonic transition-state theory, on the adsorbates' own modes less a saddle's lowest, with those under 50 cm⁻¹ raised to that, and ideal gases with their full entropy. There's no tunnelling, and equivalent paths count once. Diffusion and a molecule's landing in its adsorbed state are assumed to have no barrier. An atom joins or leaves a solid, with no barrier, as a bare adatom. On a flat face a lone one usually lies well above the solid, so the last ligand may leave more easily at a real step or island. A metal atom can also do so with one of the face's O, as at a kink, and in a further run with one halogen. Either can give etching, which may or may not be real. Where DFT's layers of a compound film's own elements, or of Al or Zn, gather into islands, atoms also pass straight between those and the solids, which can speed etching as well as growth, though a step's values are a lone adatom's. Other atoms first have to leave theirs.", "simulation": "Our own mean-field rate equations, with 15 sites a nm² and nothing fitted to measurements, ran from the clean face for up to 100 cycles. Residues can go on building up for thousands, so even a growth that isn't marked as still changing may later fall, or stop. By-products never return, one with a metal, Si or B but no C or H leaves no faster than its vapour pressure in that functional allows (where it isn't also a reactant, and the calculated solids and 100 Pa of O2 can make it up; RPBE's is often many powers of ten above the others', and can give false etching), and the face keeps its structure. In a cycle, residues stay on top and block the face, and a solid that their chemical potentials favour is only noted. The precursor was also run by itself, on the steps that all its cycles on this face share, and once more with its metal's carbides, nitrides, oxides and phosphides free to grow and one atomic layer of the film within reach. Any carbon of its own can also become graphite, with no barrier, in a third such run, and in no other. In those three its own O, and its N except on a nitride, are crowded as its other fragments are. No other solid has a surface of its own, so the model can miss the growth of an oxide that ends a real window. The cycles ended sooner only where they repeated exactly, or were very slow to integrate. Any others are marked as still changing if their deposit varied by over 5% plus 0.005 atoms a nm² in the last 30, unless they swing. A swing's mean can depend on the time steps. The metal and each calculated compound of the film's two elements can grow, with no barrier to nucleation or to mixing, though a bare metal atom reaches a compound only through its pure solid, and one atomic layer of the earlier film can react in each cycle, or in the whole of a reactant's run by itself. Many windows rest on that depth. Bare foreign adatoms that are under 1e-20 a site name no solid, unless the face also holds islands of them, or bare carbon chains.", "crowding": "A fragment's binding weakens as in DFT's layers of it, or of one with the same two or more atoms other than H, and steeply beyond the densest, which a small cell can make too sharp for a large ligand. Any other, and NH3, is raised by the layer's spreading pressure times its van der Waals footprint, and if it's volatile by at most its binding. Any attraction in DFT's layers is left out, unless single atoms gather into islands. A gas with a calculated vapour pressure counts as volatile above 1e-4 Pa, a sharp switch that can itself start or stop the growth. Only this cycle's own layers lend their curves, so another cycle on this face may crowd the same fragment differently. A molecule that may lie on top of the layer takes almost no room, so one that evaporates slowly can pile up past a layer. A metal complex's saddle is raised as its reactants are, and any other by the mean of its two sides. There are no hydrogen bonds between unlike species, so NH3 and H2O are hindered too much. In 5678 of our rev-vdW-DF2 calculations of a fragment or a saddle in a layer of another, made after this rule was chosen, the mean rise was 0.52 eV, and 0.80 eV by this rule, whose mean error was 0.50 eV (77% of the rises' mean size). 40% of those layers were of O, CO, Cl or F, and 75% on pure metals. A full layer can jam, since a step's products need their whole size in it, which can give a false lack of growth. Growth can be very sensitive to those sizes: making one residue 7% smaller cut one cycle's a hundredfold, and giving fragments that differ only in H their own sizes, in place of one, moved some onsets by over 200 K, in several functionals alike. The model also assumes that H crowds only H, that bare metal atoms crowd only each other, that a co-reactant's own O, N, halogen, Si, B, Al or Zn species crowd only each other (but for O beside a halide or oxide precursor), and that all the rest crowd each other. In DFT's layers those groups do crowd each other. The assumption stands in for a real layer's defects and for reactions on top of it, so the groups' amounts can add up to more than a real face holds. One further run has a single group. Where a layer was calculated in two cells, and its lone fragment binds more strongly in the wider one than in the narrower, that gain is left out, as is any smaller repulsion."}, "checks_against_measurements": ["This model missed our pass mark against published processes (70% of each outcome right, and temperatures within 50 K, better than guessing their median and 75% in order). So did an earlier version, whose cases guided its changes. It ran at its own doses, on flat faces, and is fitted to no case, but wasn't built blind to any. Growth counted, self-limited or not, at any temperature that the paper tried, unless one foreign solid stayed favoured. The figures are rev-vdW-DF2's. Its new cases are too few for a pass. Of 6 processes that grew the metal, it grew it in 3, but all of those are just old cases with one more dose. In 6 that grew an oxide or a nitride, it grew no metal, but nothing else either. For 7 precursors, its temperatures of decomposition were a mean 219 K from the published ones (42% of the absolute temperature; +162 K with its sign), or 120 K (23%; +40 K) if their carbon can become graphite, against 85 K for guessing their median. Many of the published ones are only upper bounds, and one is disputed. On the old cases, which are no test of the changes, it grew the metal in 19 of the 24 that did (RPBE in 4, and rev-vdW-DF2 in 2 if every adsorbate crowds every other), and wrongly in 3 of the 11 that didn't. It was off by 78 K (16%; +58 K) in 18 lowest reported temperatures of growth, against 47 K for guessing, and by 267 K (50%; +255 K) in 8 of decomposition, or 126 K (24%; +37 K) with graphite, against 86 K. Temperatures outside 50 to 650 °C count as those ends, and without graphite 9 of the 15 precursors didn't decompose below 650 °C. Most of the processes that grew the metal burn the ligands of Ru, Rh or Ir, and none confirms the model's growth from a chloride, or of a silicide or an aluminide.", "The model also missed our pass mark on published processes for Co, Cu, Ni, Pt, W and four nitrides, with no silicide or aluminide among them. They were listed beforehand, but the model was then changed after runs on closely related cycles, and a few weren't calculated. In rev-vdW-DF2 it grew the metal in 13 of 15 that did (7 if every adsorbate crowds every other, and 4 in RPBE), though two of those were only a Cu precursor's own decomposition. The count stayed at 13 until more of nitrogen's steps were added, which made it 14, but that came after these results had been seen, so the gain is no test. It grew the metal in just 2 of 12 more that had been set aside as poorer tests. It grew a conducting nitride in 2 of 10 that did, and only from 450 °C. Of 28 that gave an oxide, another nitride or nothing, it wrongly grew the conductor in 11 (4 with that crowding), and nothing in 14. With O₂ or O₃ as the only co-reactant, all 12 processes of Co, Cu, Ni and W really gave oxides, but it gave the metal in 7. It was off by a mean 122 K (23% of the absolute temperature; +89 K with its sign) in 11 lowest reported temperatures of growth, most of all on the nitrides, against 79 K for guessing their median. In 11 temperatures of decomposition, many only bounds and none on Cu or Ni, it was off by 264 K (51%; +264 K), or 135 K (26%; +84 K) with graphite, against 66 K. Those figures count as 650 °C the 2 that didn't grow below that, and the 7 that didn't decompose (1 with graphite).", "Against the tabulated enthalpies of 26 whole reactions of 12 precursors (halides, carbonyls and RuO₄), for each molecule of precursor, the mean absolute error was 1.57 eV (47% of the mean size) in rev-vdW-DF2, 1.59 (47%) in r²SCAN+rVV10, 1.94 (57%) in optB88-vdW and 1.76 (52%) in RPBE. Every one was too far uphill in every method, so the methods' spread doesn't show this error. VASP repeated three of them in all but RPBE, and was a further 0.05 to 0.36 eV uphill (2% to 13% of the error). In rev-vdW-DF2, 93 differences between them of over 0.3 eV (5.1 on average) were 15% off, and 95% had the right sign. So rev-vdW-DF2 missed our pass mark (0.5 eV and 15%). For 3 that burn two precursors' ligands, the mean absolute error was 5.53 eV (8.9% of the mean size) in rev-vdW-DF2, 4.46 (7.1%) in r²SCAN+rVV10, 5.67 (9.1%) in optB88-vdW and 4.88 (7.8%) in RPBE. So rev-vdW-DF2 missed our pass mark (the same).", "Against 15 barriers of small molecules on Ru, Rh, Ir and NiAl, derived from measurements (three are those of functionals that match molecular beams, one of them RPBE), the mean absolute error was 0.41 eV (46% of the mean size) in rev-vdW-DF2, 0.50 (55%) in r²SCAN+rVV10, 0.35 (39%) in optB88-vdW and 0.16 (18%) in RPBE. On average rev-vdW-DF2 put the 7 from the gas 0.56 eV (77%) too low, the 5 splittings on the surface 0.29 eV (31%) too low and the 3 recombinations 0.28 eV (22%) too high. In rev-vdW-DF2, 29 differences between them of over 0.2 eV (0.87 on average) were 58% off, and 86% had the right sign. So rev-vdW-DF2 missed our pass mark (0.2 eV and 25%, with differences under 50% off and 85% right in sign). RPBE met it. Trends between faces are barely tested. No measured case had a halogen, a precursor or a large ligand, or was on Mo or a silicide.", "Against 9 binding energies of H, O and small molecules on Ru, Rh and Ir, derived from measurements, the mean absolute error was 0.33 eV (29% of the mean size) in rev-vdW-DF2, 0.49 (43%) in r²SCAN+rVV10, 0.33 (29%) in optB88-vdW and 0.29 (25%) in RPBE. In rev-vdW-DF2, all of them were too strong. RPBE's error is mostly that of NH₃ and two alkanes, which it binds too weakly or not at all. In rev-vdW-DF2, 7 differences between them of over 0.2 eV (0.61 on average) were 25% off, and 100% had the right sign. So rev-vdW-DF2 missed our pass mark (0.2 eV and 25%, with differences under 50% off and 85% right in sign). Trends between faces are barely tested. No measured case had a halogen, a precursor or a large ligand, or was on Mo or a compound."], "this_network": {"fragments": 105, "steps": {"with a saddle": 188, "with no saddle on their lowest proposed path": 2, "with an estimated top": 12, "dropped, since a fragment of theirs falls apart by itself": 2, "left out for want of a value": 2}, "layers": 13, "left_out": ["TiNCl3* + H* → TiNCl2* + HCl*", "Ti(NH2)Cl* + H* → Ti(NH2)* + HCl*"]}, "how_steps_are_given": "Each functional's list is the reaction energy and the barrier (electronic, in eV), and log10 of the rate constant per second at 200, 300 and 400 °C. All are for the bare face, and count from reactants that lie apart, so crowding changes them. A rate is the constant times each reactant's coverage, and a landing's is for one site at its dose's pressure. The bonds and the prefactor are rev-vdW-DF2's, and the prefactor goes with the electronic barrier at 300 °C. The lists of fastest steps rank only scissions, chosen transfers and desorption, and not additions or most other reverse steps, which may be faster.", "cycle": {"simulation": "rev-vdW-DF2's at 400 °C", "outcome": "unlimited growth, off the film's composition, with solid C favoured", "its last cycle's balance for each Ti atom, to two figures, without traces but with side reactions, which an endless supply of gas can make huge": "140 Ti(CH3)Cl3(g) + 100 (CH3)3CNH2(g) → 0.086 Ti2N(s) + 0.088 TiN(s) + 0.74 Ti(s) + 3 TiCl4(g) + 140 TiCl3(g) + 0.19 CH3C(CH2)CH3(g) + 99 CH3C(CH3)NH(g) + 0.99 C2H2(g) + 140 CH3(g) + 100 CH4(g)", "doubt": "For its gases to leave at 400 °C, the model's crowding has to weaken their binding: TiCl4's by at least 1.2 eV. On a real face they may stay, or react in another way.", "route": "One closed route along that cycle's net flows, for one unit of Ti. Others run beside it, so its net reaction needn't be the balance. By rev-vdW-DF2's free energies, about 1e-2 Pa of each by-product would stop it, and the model lets none build up. On balance this route takes up no (CH3)3CNH2.", "net": {"reaction": "4 Ti(CH3)Cl3(g) → Ti(s) + 3 TiCl4(g) + 4 CH3(g)", "electronic energy, and free energy at 200, 300 and 400 °C with each gas at 1 bar, in eV": {"rev-vdW-DF2": [7.17, 5.09, 4.72, 4.36], "r²SCAN+rVV10": [6.87, 4.8, 4.43, 4.06], "optB88-vdW": [7.15, 5.08, 4.7, 4.34], "RPBE": [6.77, 4.7, 4.33, 3.96]}, "agreement": "The functionals agree on the sign at 300 °C, where they differ by up to 0.39 eV, or 9% of its mean size.", "by_other_methods": {"about": "Enthalpy at 298 K, partly from measurement. The gases and the solid's free atoms are in each method, in Gaussians, with rev-vdW-DF2's vibrations. The atoms condense by their elements' measured enthalpies of sublimation (CRC Handbook, 2000), and a compound forms from its elements in rev-vdW-DF2. It has no spin–orbit coupling, whose lowering of a heavy atom would put deposition further downhill. No rate or simulation uses it. Against the tabulated enthalpies of 12 reductions of gaseous halides and oxides by H₂, the mean absolute error was 0.46 eV (20% of the mean size) in ωB97M-V, 0.55 (23%) in ωB97M(2) and 0.35 (15%) in CCSD(T). So ωB97M-V missed our pass mark (0.5 eV and 15%). On the 26 reactions by which the slabs' methods were checked, the mean absolute error was 0.72 eV (21% of the mean size) in ωB97M-V, 0.85 (25%) in ωB97M(2) and 0.32 (9.4%) in CCSD(T). On the 3 that burn ligands, the mean absolute error was 1.68 eV (2.7% of the mean size) in ωB97M-V, 1.68 (2.7%) in ωB97M(2) and 0.32 (2.1%) in CCSD(T) (on the 1 that gave a value). No scored case had Rh or Ir.", "enthalpy_at_25_°C_eV": {"CCSD(T)": 6.82, "ωB97M-V": 6.68, "ωB97M(2)": 6.61}}}, "doses": [{"dose": "Ti(CH3)Cl3", "sum": "4 Ti(CH3)Cl3(g) → Ti(s) + 3 TiCl4(g) + 4 CH3(g)", "steps": [{"step": "Ti(CH3)Cl3(g) → Ti(CH3)Cl3*", "times": "4", "rev-vdW-DF2": [-3.45, 0.0, 3.8, 3.8, 3.7], "r²SCAN+rVV10": [-3.93, 0.0, 3.8, 3.8, 3.7], "optB88-vdW": [-3.59, 0.0, 3.8, 3.8, 3.7], "RPBE": [-1.63, 0.0, 3.8, 3.8, 3.7]}, {"step": "Ti(CH3)Cl3* → Ti(CH3)Cl2* + Cl*", "rev-vdW-DF2": [0.88, 1.08, 2.1, 4.1, 5.5], "r²SCAN+rVV10": [0.93, 1.14, 1.3, 3.5, 5.0], "optB88-vdW": [0.86, 1.06, 2.2, 4.2, 5.6], "RPBE": [0.6, 0.98, 3.1, 4.9, 6.2], "bonds_at_the_saddle": "Ti–Cl 3.79 Å", "log10_prefactor": 13.5}, {"step": "Ti(CH3)Cl3* → TiCl3* + CH3*", "times": "3", "rev-vdW-DF2": [1.02, 1.51, -2.3, 0.5, 2.4], "r²SCAN+rVV10": [0.95, 1.65, -3.8, -0.7, 1.4], "optB88-vdW": [0.96, 1.5, -2.2, 0.6, 2.5], "RPBE": [0.71, 1.47, -1.8, 0.9, 2.8], "bonds_at_the_saddle": "Ti–C 3.72 Å", "log10_prefactor": 13.8}, {"step": "Ti(CH3)Cl2* → TiCl2* + CH3*", "rev-vdW-DF2": [0.67, 1.23, -0.5, 1.8, 3.4], "r²SCAN+rVV10": [0.56, 1.2, -0.2, 2.0, 3.6], "optB88-vdW": [0.59, 1.18, 0.1, 2.2, 3.8], "RPBE": [0.51, 1.27, -0.9, 1.4, 3.1], "bonds_at_the_saddle": "Ti–C 3.65 Å", "log10_prefactor": 12.6}, {"step": "TiCl2* → TiCl* + Cl*", "rev-vdW-DF2": [1.5, 1.65, -4.6, -1.6, 0.6], "r²SCAN+rVV10": [1.35, 1.62, -4.3, -1.3, 0.8], "optB88-vdW": [1.45, 1.61, -4.2, -1.2, 0.9], "RPBE": [1.32, 1.55, -3.5, -0.7, 1.3], "bonds_at_the_saddle": "Ti–Cl 4.03 Å", "log10_prefactor": 12.9}, {"step": "TiCl* → Ti* + Cl*", "rev-vdW-DF2": [1.01, 1.15, 0.5, 2.6, 4.1], "r²SCAN+rVV10": [1.28, 1.28, -1.0, 1.5, 3.2], "optB88-vdW": [1.01, 1.12, 0.7, 2.8, 4.3], "RPBE": [1.09, 1.15, 0.4, 2.6, 4.1], "bonds_at_the_saddle": "Ti–Cl 3.52 Å", "log10_prefactor": 12.7}, {"step": "TiCl3* + Cl* → TiCl4*", "times": "3", "rev-vdW-DF2": [-0.96, 0.27, 9.1, 9.6, 9.9], "r²SCAN+rVV10": [-0.88, 0.43, 7.4, 8.2, 8.7], "optB88-vdW": [-0.92, 0.28, 8.9, 9.5, 9.8], "RPBE": [-0.67, 0.46, 7.1, 7.9, 8.5], "bonds_at_the_saddle": "Ti–Cl 3.87 Å", "log10_prefactor": 11.9}, {"step": "TiCl4* → TiCl4(g)", "times": "3", "rev-vdW-DF2": [3.84, 3.84, -21.9, -15.0, -10.1], "r²SCAN+rVV10": [4.39, 4.39, -27.7, -19.8, -14.2], "optB88-vdW": [4.0, 4.0, -23.6, -16.4, -11.3], "RPBE": [2.08, 2.08, -3.1, 0.5, 3.1], "log10_prefactor": 18.8}, {"step": "CH3* → CH3(g)", "times": "4", "rev-vdW-DF2": [1.82, 1.82, -2.9, 0.2, 2.4], "r²SCAN+rVV10": [1.85, 1.85, -3.3, -0.1, 2.2], "optB88-vdW": [1.88, 1.88, -3.5, -0.2, 2.0], "RPBE": [1.46, 1.46, 0.9, 3.4, 5.2], "log10_prefactor": 16.3}, {"step": "Ti* → Ti(s)", "reaction_energy_eV": {"rev-vdW-DF2": -2.1, "r²SCAN+rVV10": -2.35, "optB88-vdW": -2.06, "RPBE": -2.4}}]}]}, "competing_reactions": {"fastest_steps_of_each_reactant_and_ligand": {"Ti(CH3)Cl3*": [{"step": "Ti(CH3)Cl3* + H* → TiCl3* + CH4*", "rev-vdW-DF2": [-0.04, 0.45, 8.0, 8.9, 9.5], "r²SCAN+rVV10": [0.14, 0.62, 6.2, 7.4, 8.2], "optB88-vdW": [0.02, 0.53, 7.1, 8.2, 8.9], "RPBE": [-0.4, 0.34, 9.2, 9.9, 10.3], "bonds_at_the_saddle": "Ti–C 2.25 Å, C–H 1.47 Å", "log10_prefactor": 12.8}, {"step": "Ti(CH3)Cl3* → Ti(CH3)Cl2* + Cl*", "values": "as above"}, {"step": "Ti(CH3)Cl3* → Ti(CH2)Cl3* + H*", "rev-vdW-DF2": [1.05, 1.39, -1.0, 1.4, 3.1], "r²SCAN+rVV10": [0.87, 1.42, -1.3, 1.1, 2.8], "optB88-vdW": [0.95, 1.44, -1.6, 0.9, 2.6], "RPBE": [0.99, 1.44, -1.5, 0.9, 2.7], "bonds_at_the_saddle": "C–H 1.72 Å", "log10_prefactor": 13.6}, {"step": "Ti(CH3)Cl3* → Ti(CH3)Cl3(g)", "rev-vdW-DF2": [3.45, 3.45, -16.8, -10.6, -6.3], "r²SCAN+rVV10": [3.93, 3.93, -21.9, -14.8, -9.9], "optB88-vdW": [3.59, 3.59, -18.3, -11.9, -7.3], "RPBE": [1.63, 1.63, 2.6, 5.4, 7.4], "log10_prefactor": 19.7}], "(CH3)3CNH2*": [{"step": "(CH3)3CNH2* → (CH3)3CNH2(g)", "rev-vdW-DF2": [1.07, 1.07, 6.6, 8.4, 9.6], "r²SCAN+rVV10": [1.21, 1.21, 5.1, 7.2, 8.6], "optB88-vdW": [1.19, 1.19, 5.3, 7.3, 8.7], "RPBE": [0.1, 0.1, 13.0, 13.1, 13.1], "log10_prefactor": 17.8}, {"step": "(CH3)3CNH2* → (CH3)3CNH* + H*", "rev-vdW-DF2": [0.73, 1.05, 2.9, 4.6, 5.8], "r²SCAN+rVV10": [0.51, 1.03, 3.1, 4.8, 5.9], "optB88-vdW": [0.6, 1.09, 2.6, 4.3, 5.5], "RPBE": [0.65, 1.14, 2.0, 3.8, 5.1], "bonds_at_the_saddle": "N–H 1.52 Å", "log10_prefactor": 13.9}, {"step": "(CH3)3CNH2* → CH3C(CH2)(CH3)NH2* + H*", "rev-vdW-DF2": [0.9, 1.36, -1.2, 1.1, 2.7], "r²SCAN+rVV10": [0.66, 1.35, -1.1, 1.2, 2.8], "optB88-vdW": [0.79, 1.42, -1.9, 0.5, 2.2], "RPBE": [1.0, 1.6, -3.7, -1.0, 0.9], "bonds_at_the_saddle": "C–H 1.58 Å", "log10_prefactor": 13.0}], "CH3*": [{"step": "CH3* → CH3(g)", "values": "as above"}, {"step": "CH3* → CH2* + H*", "rev-vdW-DF2": [1.52, 2.06, -9.0, -5.3, -2.8], "r²SCAN+rVV10": [1.59, 2.33, -11.9, -7.7, -4.8], "optB88-vdW": [1.57, 2.18, -10.3, -6.4, -3.7], "RPBE": [1.81, 2.42, -12.8, -8.5, -5.5], "bonds_at_the_saddle": "C–H 1.82 Å", "log10_prefactor": 12.7}]}, "the_precursor_alone": {"about": "One dose and purge of the precursor on the clean face at 400 °C, in rev-vdW-DF2's simulation.", "gases_given_off_less_taken_up_per_nm2": {"Ti(CH3)Cl3(g)": -31, "TiCl3(g)": 28, "CH3(g)": 27, "CH4(g)": 2.4, "TiCl4(g)": 0.51, "C2H2(g)": 0.11}, "left_on_each_nm2": {"Ti(CH2)Cl3*": 1.9, "TiCl2*": 0.3, "TiCl4*": 0.098, "Ti*": 0.085}, "doubt": "For its gases to leave at 400 °C, the model's crowding has to weaken their binding: TiCl4's by at least 1.2 eV. On a real face they may stay, or react in another way.", "one_of_its_routes": "Ti(CH3)Cl3(g) → TiCl3(g) + CH3(g)", "steps": [{"step": "Ti(CH3)Cl3(g) → Ti(CH3)Cl3*", "values": "as above"}, {"step": "Ti(CH3)Cl3* → Ti(CH3)Cl2* + Cl*", "values": "as above"}, {"step": "Ti(CH3)Cl2* → TiCl2* + CH3*", "values": "as above"}, {"step": "TiCl2* + Cl* → TiCl3*", "rev-vdW-DF2": [-0.54, 0.37, 8.4, 9.1, 9.5], "r²SCAN+rVV10": [-0.53, 0.43, 7.6, 8.5, 9.0], "optB88-vdW": [-0.49, 0.38, 8.2, 8.9, 9.4], "RPBE": [-0.41, 0.52, 6.7, 7.7, 8.4], "bonds_at_the_saddle": "Ti–Cl 3.52 Å", "log10_prefactor": 12.3}, {"step": "TiCl3* → TiCl3(g)", "rev-vdW-DF2": [3.32, 3.32, -16.4, -10.5, -6.3], "r²SCAN+rVV10": [3.58, 3.58, -19.2, -12.7, -8.2], "optB88-vdW": [3.41, 3.41, -17.4, -11.2, -7.0], "RPBE": [1.82, 1.82, -0.5, 2.7, 4.9], "log10_prefactor": 18.8}, {"step": "CH3* → CH3(g)", "values": "as above"}]}, "by_thermodynamics": {"about": "Each reactant's most favourable overall reaction by itself or with the film, whatever its rate, among the calculated solids and this network's gases, by rev-vdW-DF2's free energy at 300 °C.", "Ti(CH3)Cl3": {"reaction": "Ti(CH3)Cl3(g) → 1/4 TiC(s) + 3/4 TiCl4(g) + 3/4 CH4(g)", "electronic energy, and free energy at 200, 300 and 400 °C with each gas at 1 bar, in eV": {"rev-vdW-DF2": [-0.89, -1.03, -1.05, -1.08], "r²SCAN+rVV10": [-0.85, -0.99, -1.01, -1.04], "optB88-vdW": [-0.85, -0.99, -1.02, -1.05], "RPBE": [-0.76, -0.9, -0.92, -0.95]}, "agreement": "The functionals agree on the sign at 300 °C, where they differ by up to 0.13 eV, or 13% of its mean size."}, "(CH3)3CNH2": {"reaction": "(CH3)3CNH2(g) → 5/4 C(s) + 1/2 N2(g) + 11/4 CH4(g)", "electronic energy, and free energy at 200, 300 and 400 °C with each gas at 1 bar, in eV": {"rev-vdW-DF2": [-0.53, -2.19, -2.48, -2.77], "r²SCAN+rVV10": [-0.49, -2.15, -2.44, -2.73], "optB88-vdW": [-0.62, -2.29, -2.58, -2.87], "RPBE": [-0.92, -2.58, -2.88, -3.17]}, "agreement": "The functionals agree on the sign at 300 °C, where they differ by up to 0.44 eV, or 17% of its mean size."}}, "decomposition_in_the_gas": {"method": "Single points in Gaussian bases in our DFT code, on PBE0-D3(BJ) structures, for the single steps that a search with the learned potential OrbMol-v2 found likeliest. Saddles have transition-state theory's rates, and bonds that break without one a ceiling, from rejoining at every collision. The rates are for 10 Pa of the vapour in 100 Pa of N2, and are forward ones alone, so less is lost where the products rejoin. Surfaces, chains and routes of several steps aren't counted, and can be far faster. Against 5 measured rates of silanes' and aluminium alkyls' eliminations at high pressure, the rates were off by a mean factor of 18.1 in ωB97M-V, 19.8 in PBE0-D3(BJ) and 86.0 in r²SCAN-D4. As free-energy barriers, in ωB97M-V, 8 differences between them of over 0.2 eV (0.68 on average) were 29% off, and 100% had the right sign. So ωB97M-V missed our pass mark (tenfold, with differences under 50% off and 85% right in sign). No transition metal's rate was checked, nor the slowing at low pressure. These rates aren't in the simulation.", "Ti(CH3)Cl3": {"fastest_at_400_°C": "Ti(CH3)Cl3 → TiCl3 + CH3", "log10 of a ceiling on the calculated channels' forward rate per second at 200, 300 and 400 °C": {"ωB97M-V": [-5.4, -1.9, 0.3], "PBE0-D3(BJ)": [-5.9, -2.3, 0.0], "r²SCAN-D4": [-7.2, -3.2, -0.7], "ωB97M(2)": [-7.0, -3.1, -0.6], "CCSD(T)": [-7.2, -3.2, -0.7]}}, "(CH3)3CNH2": {"fastest_at_400_°C": "(CH3)3CNH2 → CH3C(CH3)NH2 + CH3", "log10 of a ceiling on the calculated channels' forward rate per second at 200, 300 and 400 °C": {"ωB97M-V": [-17.9, -11.6, -7.0], "PBE0-D3(BJ)": [-16.1, -9.9, -5.6], "r²SCAN-D4": [-13.8, -7.9, -3.9], "ωB97M(2)": [-18.6, -12.3, -7.6], "CCSD(T)": [-18.3, -11.8, -7.1]}}}}, "simulated_growth": {"about": "Simulated every 25 °C. Growth is the metal's atoms a nm² in the last cycle, and counts from 0.15. It's unlimited, as in chemical vapour deposition, if it's over 30 or if a dose of the precursor by itself still deposits over a quarter as much after 200 to 1,900 s of it, on the shared steps, which lack any traps or routes that this cycle's add. That deposit may then still be changing, by tenfold or more. What one reactant deposits otherwise is named at about that share, and etching is a net loss of the metal. Such rates assume an endless supply of gas. Self-limited growth needn't be saturated, since the cycle may clear the residues that stop a reactant by itself. A window is where growth is self-limited, the metal's share of the deposit is within 9 at.% of the film's, the precursor doesn't go on depositing with its residues, and no foreign solid is named. One is named only if it's favoured at the end of every dose (in unlimited growth, of the precursor's), among the elements and the incomplete set of compounds, nearly all binary, that were calculated. The face also has to hold over one atom a nm² of each of its foreign elements, even if only in whole ligands, so a solid may be favoured within a window too. Of several, the one that gains most for each of its atoms is named, though another may be more stable. All four functionals put every checked deposition from a halide, a carbonyl or RuO4 too far uphill, by about half of its enthalpy's mean size, so a lack of growth, or etching, may be false even where they agree.", "doubt": "On a nitride the model has only some of the states through which a real cycle may run, and the metal has to lose its halogens and organic ligands before it joins the film. That can decide the outcome, so a lack of growth may be false. In rev-vdW-DF2 a deposit of another composition grows at 400 to 650 °C, which doesn't count as the film. At 400 °C the solids gain 0.17 N for each Ti. Any metal from the precursor by itself grows at this compound face's rates, though it would soon cover the face, so such growth may be false. The precursor's carbon has no sink in the model's main runs, so any that stays shuts the face, and limits the growth by assumption. A lack of deposition by the precursor alone, or a window's upper end, is therefore no sign that it's stable. In the other limit, if its carbon can also become graphite with no barrier, which may be too easy, the precursor alone first goes on depositing at 425 °C in rev-vdW-DF2. Only bare C atoms and chains become graphite, so any other fragments can jam the face, and delay that by over 100 K.", "rev-vdW-DF2": {"outcomes": {"50 to 100 °C": "no growth of TiN", "125 to 375 °C": "no growth of TiN, with solid C favoured", "400 to 475 °C": "unlimited growth, off the film's composition, with solid C favoured", "500 to 650 °C": "unlimited growth, off the film's composition, with solid TiC favoured"}, "°C": [100, 150, 200, 250, 300, 350, 400], "Ti in a cycle": [0, 0, 0, 0, 0, 0.012, 0.2], "N in a cycle": [0, 0, 0, 0, 0, 0, 0.034], "Ti from the precursor alone, with no sink for its carbon": [0, 0, 0, 0, 0, 0, 0.1], "Ti from the precursor alone, if its residues can form solids, and its carbon graphite, with no barrier": [0, 0, 0, 0, 0, 0, 0.1], "C left in broken ligands by its first dose": [0, 0.045, 0.66, 1.7, 2.1, 2.2, 2.0], "at_375_°C_where_the_cycles_give_no_growth": {"left_on_each_nm2": {"Ti(CH2)Cl3*": 1.9, "Ti*": 0.97, "TiCl2*": 0.3, "TiCl4*": 0.17}, "most_limiting_step": "(CH3)3CNH2* → CH3C(CH2)(CH3)NH2* + H*, in the dose and purge of (CH3)3CNH2. Its barrier on the bare face is 1.36 eV. Made ten times faster both ways, it raises the growth a few cycles later from 0.068 to 0.18, the most of 35 tried that pile up no residue. Over the last 20 of 200 more cycles the mean growth is 0.17 with that haste, and 0.068 without."}}, "r²SCAN+rVV10": {"outcomes": {"50 to 150 °C": "no growth of TiN", "175 to 400 °C": "no growth of TiN, with solid C favoured", "425 °C": "no growth of TiN", "450 to 525 °C": "self-limited growth", "550 °C": "unlimited growth, with solid C favoured", "575 to 650 °C": "unlimited growth, off the film's composition, with solid TiC favoured"}, "°C": [100, 150, 200, 250, 300, 350, 400], "Ti in a cycle": [0, 0, 0, 0, 0, 0, 0.029], "N in a cycle": [0, 0, 0, 0, 0, 0, 0.028], "Ti from the precursor alone, with no sink for its carbon": [0, 0, 0, 0, 0, 0, 0], "Ti from the precursor alone, if its residues can form solids, and its carbon graphite, with no barrier": [0, 0, 0, 0, 0, 0, 0], "C left in broken ligands by its first dose": [0, 0.022, 0.51, 1.7, 2.2, 2.4, 2.4], "at_400_°C_where_the_cycles_give_no_growth": {"left_on_each_nm2": {"Ti(CH2)Cl3*": 1.9, "TiCl4*": 0.27, "Ti*": 0.27, "TiCl2*": 0.18}, "most_limiting_step": "Ti(CH2)Cl3* → TiCl3* + CH2*, in the dose and purge of (CH3)3CNH2. Its barrier on the bare face is 2.24 eV. Made ten times faster both ways, it raises the growth a few cycles later from 0.029 to 0.11, the most of 33 tried that pile up no residue. Over the last 20 of 200 more cycles the mean growth is 0.11 with that haste, and 0.03 without."}}, "optB88-vdW": {"outcomes": {"50 to 125 °C": "no growth of TiN", "150 to 375 °C": "no growth of TiN, with solid C favoured", "400 °C": "self-limited growth, with solid C favoured", "425 to 450 °C": "self-limited growth", "475 to 525 °C": "unlimited growth, off the film's composition, with solid C favoured", "550 to 650 °C": "unlimited growth, off the film's composition, with solid TiC favoured"}, "°C": [100, 150, 200, 250, 300, 350, 400], "Ti in a cycle": [0, 0, 0, 0, 0, 0.012, 0.45], "N in a cycle": [0, 0, 0, 0, 0, 0, 0.41], "Ti from the precursor alone, with no sink for its carbon": [0, 0, 0, 0, 0, 0, 0.042], "Ti from the precursor alone, if its residues can form solids, and its carbon graphite, with no barrier": [0, 0, 0, 0, 0, 0, 0.046], "C left in broken ligands by its first dose": [0, 0.01, 0.36, 1.6, 2.2, 2.3, 2.2], "at_375_°C_where_the_cycles_give_no_growth": {"left_on_each_nm2": {"Ti(CH2)Cl3*": 1.9, "Ti*": 0.92, "TiCl4*": 0.21, "TiCl2*": 0.17}, "most_limiting_step": "(CH3)3CNH2* → CH3C(CH3)CH3* + NH2*, in the dose and purge of (CH3)3CNH2. Its barrier on the bare face is 1.68 eV. Made ten times faster both ways, it raises the growth a few cycles later from 0.059 to 0.7, the most of 35 tried that pile up no residue. Over the last 20 of 200 more cycles the mean growth is 0.57 with that haste, and 0.059 without."}}, "RPBE": {"outcomes": {"50 to 150 °C": "no growth of TiN", "175 to 350 °C": "no growth of TiN, with solid C favoured", "375 to 575 °C": "no growth of TiN", "600 to 650 °C": "unlimited growth, off the film's composition"}, "°C": [100, 150, 200, 250, 300, 350, 400], "Ti in a cycle": [0, 0, 0, 0, 0, 0.012, 0.046], "N in a cycle": [0, 0, 0, 0, 0, 0, 0], "Ti from the precursor alone, with no sink for its carbon": [0, 0, 0, 0, 0.027, 0.012, 0.028], "Ti from the precursor alone, if its residues can form solids, and its carbon graphite, with no barrier": [0, 0, 0, 0, 0.027, 0.013, 0.042], "C left in broken ligands by its first dose": [0, 0, 0.098, 0.58, 0.76, 0.52, 0.29], "at_400_°C_where_the_cycles_give_no_growth": {"left_on_each_nm2": {"Ti(CH2)Cl3*": 0.41, "Ti*": 0.18, "CHC*": 0.18}, "most_limiting_step": "TiCl4* → TiCl4(g), in the dose and purge of Ti(CH3)Cl3. Its barrier on the bare face is 2.08 eV. Made ten times faster both ways, it raises the growth a few cycles later from 0.046 to 0.26, the most of 21 tried that pile up no residue. Over the last 20 of 200 more cycles the mean growth is 0.26 with that haste, and 0.046 without."}}, "rev-vdW-DF2, if every adsorbate crowds every other": {"50 to 150 °C": "no growth of TiN", "175 to 350 °C": "no growth of TiN, with solid C favoured", "375 to 500 °C": "unlimited growth, off the film's composition, with solid C favoured", "525 to 650 °C": "unlimited growth, off the film's composition, with solid TiC favoured"}, "rev-vdW-DF2, if a metal atom can join or leave the film with one halogen, as at a kink": {"50 to 100 °C": "no growth of TiN", "125 to 350 °C": "no growth of TiN, with solid C favoured", "375 to 450 °C": "unlimited growth, off the film's composition, with solid C favoured", "475 to 650 °C": "unlimited growth, off the film's composition, with solid TiC favoured"}}, "one_simulated_cycle": {"about": "Cycle 100 of rev-vdW-DF2's simulation at 400 °C, on each nm². Only the largest amounts are given.", "doses": [{"dose": "Ti(CH3)Cl3", "gases_given_off_less_taken_up": {"Ti(CH3)Cl3(g)": -28, "TiCl3(g)": 27, "CH3(g)": 26, "CH4(g)": 1.1, "TiCl4(g)": 0.59, "C2H2(g)": 0.12}, "left_after_its_purge": {"Ti(CH2)Cl3*": 2.0, "Ti*": 1.1, "TiCl2*": 0.28, "TiCl4*": 0.1}, "change_in_solids": {"Ti(s)": 0.078}}, {"dose": "(CH3)3CNH2", "gases_given_off_less_taken_up": {"(CH3)3CNH2(g)": -20, "CH3C(CH3)NH(g)": 20, "CH4(g)": 19, "CH3(g)": 0.58, "C2H2(g)": 0.08, "CH3C(CH2)CH3(g)": 0.036}, "left_after_its_purge": {"Ti(CH2)Cl3*": 1.4, "Ti*": 1.1, "TiCl4*": 0.49, "TiCl2*": 0.32}, "change_in_solids": {"Ti(s)": 0.068}}]}, "simulated_window_up_to_400_°C": {"rev-vdW-DF2": "none", "r²SCAN+rVV10": "none", "optB88-vdW": "none", "RPBE": "none", "agreement": "No functional has one.", "rev-vdW-DF2, if every adsorbate crowds every other": "none", "rev-vdW-DF2, if the steps whose tops weren't found have no barrier": "none", "rev-vdW-DF2, if a metal atom can join or leave the film with one halogen, as at a kink": "none", "self-limited growth, without the window's other conditions": {"rev-vdW-DF2": "none", "r²SCAN+rVV10": "none", "optB88-vdW": "400 °C", "RPBE": "none"}}}